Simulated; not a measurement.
{"formula": "Cu3SbSe4", "space_group": "I-42m", "property": "the elastic constants, and the bulk, shear and Young's moduli", "method": {"name": "small strains, starting from the crystal as relaxed in PBE+D3", "program": "our DFT code", "run_in": "PBE+D3", "as_run": ["Our DFT code strained the relaxed crystal, in PBE+D3."], "in_general": "The cell is strained slightly along each independent direction, its atoms are relaxed, and the elastic constants are read from the stresses, in the ground state's own method and magnetic order. The moduli are Hill's means for a dense polycrystal at 0 K. They say how a perfect crystal gives at first, and nothing of when it yields or breaks. Our DFT code, VASP or ABINIT gives the forces and stresses, and our own scripts fit the constants to them. Outside our DFT code they also relax the atoms, and they correct VASP's stress for its cutoff."}, "notes": ["Our DFT code strained the relaxed crystal, in PBE+D3."], "values": {"bulk_modulus_in_GPa": 67, "shear_modulus_in_GPa": 20, "Young's_modulus_in_GPa": 55}, "structure": {"cell": {"a": 5.646, "c": 11.216}, "sites": [["Cu", "2a", 0, 0, 0], ["Cu", "4d", 0, 0.5, 0.25], ["Sb", "2b", 0, 0, 0.5], ["Se", "8i", 0.2312, 0.2312, 0.1348]], "relaxed_in": "PBE+D3", "starting_structure": "a measured one from the Crystallography Open Database"}, "notes_on_the_results": {"notes": ["Elastic constants in GPa (atoms relaxed under strains of about 2%, x along a and y in the plane of a and b): C₁₁ = 84.3, C₁₂ = 58.8, C₁₃ = 58.3, C₃₃ = 82.1, C₄₄ = 28.7, C₆₆ = 26.0.", "A polycrystal, by Hill's mean: bulk modulus 66.8 GPa, shear modulus 20.2 GPa, Young's modulus 55.0 GPa, Poisson's ratio 0.36."]}, "run_times": {"this_calculation": ["Our DFT code, PBE+D3 relaxation in a fixed cell for the elastic constants, 4 runs (8 atoms, 12×12×12 k-mesh): from 82 s (5 steps) to 9.6 min (7 steps) on 16 vCPUs, summing to 21 min."]}}